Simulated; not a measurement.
{"formula": "Y2MnRu3", "space_group": "P6_3/mmc", "property": "optical response and colour of a metal", "method": {"name": "r²SCAN", "program": "dft", "known_error": "In our tests on 21 metals, its reflectance near 633 nm missed the measured one by 4 percentage points in the median, but by 19 to 28 in copper, TiN and AuAl₂, and in an earlier test by 38 in VN."}, "notes": ["The spectrum is that of independent particles, without local fields or spin–orbit coupling. The free electrons' damping isn't calculated, but taken as 0.1 eV. The transitions between bands are smeared by 0.1 eV, and their lifetimes, which would smooth peaks and dips, are left out.", "A reflectance is a flat surface's at normal incidence, and the colour is that of its mirror reflection in daylight. They and ε are means over polarisations. The film is free-standing and has that mean ε, and the sunlight is AM1.5G. The sphere is far smaller than the wavelength, and a value for a range is a mean over photon energy.", "These are the figures of the magnetic order that is given, and can change much with that order. The plasma energy and colour can be far off if the moments are false.", "The lowest plasmon is taken as the first energy at which ε₁ rises through zero with an ε₂ under 2, or under 5 if that zero is sharp. The strongest peak of energy loss can lie far higher. Over 8 eV ε₁ often grazes zero, so the plasmon can be many eV wide, and another zero could have counted. Its energy hasn't been tested against measurement.", "The remaining notes are on the crystal's structure and ground state.", "r²SCAN can give a metal moments that are too large, or that the real one lacks, and can choose the wrong order."], "values": {"unscreened_plasma_energy_of_free_electrons_eV": 3.45, "least_unscreened_plasma_energy_over_polarisations_eV": 2.26, "polarisation_of_plasmon_and_onset": "across c", "lowest_plasmon_eV": 9.45, "interband_onset_eV": null, "reflectance_percent": {"450 nm": 58, "550 nm": 58, "633 nm": 59, "650 nm": 59}, "permittivity_at_633_nm": {"ε1": -1.3, "ε2": 25}, "interband_ε2": {"0.5 eV": 78, "0.75 eV": 66, "1 eV": 52, "1.25 eV": 46, "1.5 eV": 35, "2 eV": 25, "3 eV": 19, "5 eV": 7.8}, "plasmonic_quality_−ε1/ε2_at_633_nm": 0.05, "colour_CIELAB": {"L*": 81, "a*": 0, "b*": 0, "C*": 0}, "sunlight_absorbed_by_an_opaque_piece_percent": 36, "daylight_through_a_10_nm_film_percent": 18, "width_of_hyperbolic_range_eV": 0.0, "absorption_of_a_small_sphere_in_water_um2_per_um3": {"400 to 700 nm": 12, "700 to 1350 nm": 3.7}, "mean_interband_ε2_from_800_to_2500_nm": 55}, "structure": {"cell": {"a": 5.377, "c": 8.555}, "sites": [["Y", "4f", "1/3", "2/3", 0.0674], ["Mn", "2a", 0, 0, 0], ["Ru", "6h", 0.8287, 0.6574, 0.25]], "relaxed_in": "r²SCAN", "starting_structure": "a calculated one, made by putting other elements into a structure from the Materials Project or the Crystallography Open Database and relaxing it with the learned potential PET-OMat"}, "ground_state": {"method": "r²SCAN", "program": "dft", "energy_above_hull_meV_per_atom": 0, "magnetic_order": "ferromagnetic"}, "notes_on_the_results": {"notes": ["The free electrons' plasma energy is 3.45 eV (3.9 across c and 2.3 along c). The plasmon is given for light polarised across c, where the crystal conducts best. With the transitions between bands, the lowest plasmon lies at 9.45 eV, where that polarisation's ε₁ rises through zero and ε₂, with the free electrons' part, is 1.3.", "For light polarised across c, the ε₂ of the transitions between bands is already over 1 at 0.3 eV, the lowest energy that is looked at, so no onset is given. A clear window, in which it stays under 1 just above the plasmon, is looked for only where the plasmon lies under 5 eV.", "At 633 nm, by axis, ε is −4.5 + 24i across c and 4.9 + 26i along c. Depending on the polarisation, it reflects 60% across c and 55% along c, a contrast of 5 points.", "The absorption of a small sphere of it in water has no strong, clear peak between 0.5 and 5 eV, but rises to 69 μm² per μm³ by 5 eV. The sphere's plasmon needs ε₁ near −3.5 and a small ε₂.", "From 1.04 eV to 3.05 eV, ε₁ is negative for one polarisation and positive for another, and that is the widest of several such stretches. But to count as hyperbolic it has to be larger in size than ε₂ in both, and no such range is 0.05 eV wide. Within that stretch it comes nearest at 1.88 eV, where ε is −5.6 + 24i across c and 5.3 + 25i along c."]}, "run_times": {"this_property": ["r²SCAN single point with independent-particle optics (12 atoms, 486 k-points, 213 bands, k·p interpolation between the k-points, spin-polarised): 2.6 min on 16 vCPUs (Intel Xeon)."]}}